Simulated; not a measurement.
{"formula": "Pd2ZrIn", "space_group": "Fm-3m", "property": "relaxed structure and ground state", "method": {"name": "B3LYP", "program": "dft", "in_general": "The crystal is relaxed with density functional theory in a plane-wave PAW code, using B3LYP, a hybrid functional that was fitted to molecules, with a fifth of exact exchange, with spin. DFT starts from a learned potential's guess (PET-MAD or PET-OMat) where that lies near the starting structure, and from the starting structure too where the guess goes far. A few collinear magnetic orders are tried wherever a moment survives, and the relaxation keeps the starting symmetry unless such an order lowers it. All this is at 0 K, for perfectly ordered crystals, without zero-point energy, spin–orbit coupling, a Hubbard U or long-range dispersion forces. Here r²SCAN relaxes each crystal first and searches its magnetic orders. B3LYP then relaxes it again on a coarser k-mesh, and its energy is corrected to the usual mesh by the change that r²SCAN shows between the two. In HSE06, where we tested it, that leaves an error of about 2 meV per atom in an insulator, and up to 20 in a metal. Where both functionals give a crystal no moments and a gap of over 0.15 eV, and r²SCAN shows that the coarser mesh displaces its structure, that is corrected in the same way."}, "notes": ["B3LYP began from r²SCAN's result, and ran on a coarser k-mesh. Its energy is corrected to the usual mesh by the change that r²SCAN shows between the two, which in a metal leaves it uncertain by 5 to 20 meV per atom."], "values": {"volume_Å3_per_atom": 18.54, "density_g_per_cm3": 9.38, "formation_energy_eV_per_atom": -0.794, "band_gap_eV": 0.0, "magnetic_order": "none"}, "structure": {"cell": {"a": 6.67}, "sites": [["Pd", "8c", 0.25, 0.25, 0.25], ["Zr", "4a", 0, 0, 0], ["In", "4b", 0.5, 0.5, 0.5]], "relaxed_in": "B3LYP", "starting_structure": "a calculated one from the Materials Cloud three-dimensional crystals database, as copied in the data set Massive Atomic Diversity", "before_relaxation": {"space_group": "Fm-3m", "cell": {"a": 6.531}, "sites": [["Pd", "8c", 0.25, 0.25, 0.25], ["Zr", "4a", 0, 0, 0], ["In", "4b", 0.5, 0.5, 0.5]]}}, "notes_on_the_results": {"notes": ["Relaxed Pd₂ZrIn: space group Fm-3m, 4 atoms in the primitive cell, 18.54 Å³ per atom, 9.38 g/cm³", "Neighbours: Pd has 4 Zr at 2.89 Å, 4 In at 2.89 Å and 6 Pd at 3.33 Å. Zr has 8 Pd at 2.89 Å and 6 In at 3.33 Å. In has 8 Pd at 2.89 Å and 6 Zr at 3.33 Å.", "Formation energy: −0.794 eV per atom, from fcc Pd (space group Fm-3m, ferromagnetic in the lowest state that our search found in B3LYP, unlike the real metal), hcp Zr (space group P6_3/mmc) and tetragonal In (space group I4/mmm).", "Magnetism: no moments. No lower state with moments came from a search in r²SCAN, or from a start with high spins in B3LYP.", "r²SCAN had relaxed the crystal to 17.81 Å³ per atom.", "Band gap (B3LYP): none, so it is a metal."]}, "run_times": {"this_calculation": ["r²SCAN single point, 10 runs: from 3 s (4 atoms, 7×7×7 k-mesh) to 14 s (8 atoms, 256 k-points, spin-polarised, light settings) on 4 vCPUs (AMD EPYC), summing to 72 s.", "r²SCAN relaxation, 2 runs (4 atoms, 4 steps): 7 s (8×8×8 k-mesh) and 15 s (14×14×14 k-mesh) on 4 vCPUs (AMD EPYC).", "B3LYP single point, 3 runs (4 atoms, 7×7×7 k-mesh): from 43 s to 67 s (spin-polarised) on 16 vCPUs, summing to 2.6 min.", "B3LYP relaxation (4 atoms, 7×7×7 k-mesh, 5 steps): 87 s on 16 vCPUs (AMD EPYC).", "Together these used 72 vCPU-minutes."]}}